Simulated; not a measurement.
{"formula": "YAlO3", "space_group": "Pnma", "property": "the elastic constants, and the bulk, shear and Young's moduli", "method": {"name": "small strains, starting from the crystal as relaxed in PBE+D3", "program": "our DFT code", "run_in": "PBE+D3", "as_run": ["Our DFT code strained the relaxed crystal, in PBE+D3."], "in_general": "The cell is strained slightly along each independent direction, its atoms are relaxed, and the elastic constants are read from the stresses, in the ground state's own method and magnetic order. The moduli are Hill's means for a dense polycrystal at 0 K. They say how a perfect crystal gives at first, and nothing of when it yields or breaks. Our DFT code, VASP or ABINIT gives the forces and stresses, and our own scripts fit the constants to them. Outside our DFT code they also relax the atoms, and they correct VASP's stress for its cutoff."}, "notes": ["Our DFT code strained the relaxed crystal, in PBE+D3."], "values": {"bulk_modulus_in_GPa": 198, "shear_modulus_in_GPa": 117, "Young's_modulus_in_GPa": 294}, "structure": {"cell": {"a": 5.342, "b": 7.391, "c": 5.181}, "sites": [["Y", "4c", 0.0546, 0.25, 0.4871], ["Al", "4a", 0, 0, 0], ["O", "4c", 0.4772, 0.25, 0.5868], ["O", "8d", 0.2054, 0.5456, 0.7049]], "relaxed_in": "PBE+D3", "starting_structure": "a calculated one from the Materials Project"}, "notes_on_the_results": {"notes": ["Elastic constants in GPa (atoms relaxed under strains of about 1%, x along a and y in the plane of a and b): C₁₁ = 302, C₁₂ = 130, C₁₃ = 126, C₂₂ = 335, C₂₃ = 136, C₃₃ = 363, C₄₄ = 136, C₅₅ = 101, C₆₆ = 159.", "A polycrystal, by Hill's mean: bulk modulus 198 GPa, shear modulus 117 GPa, Young's modulus 294 GPa, Poisson's ratio 0.25."]}, "run_times": {"this_calculation": ["Our DFT code, PBE+D3 relaxation in a fixed cell for the elastic constants, 6 runs (20 atoms, 96 k-points): from 6 s to 21 s (both of those: 4 steps) on 16 vCPUs, summing to 58 s.", "Our DFT code, PBE+D3 relaxation in a fixed cell for the elastic constants (20 atoms, 96 k-points, 1 step): 8 s on 4 vCPUs (Intel Xeon).", "Together these used 16 vCPU-minutes."]}}